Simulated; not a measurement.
{"formula": "CaS3O10", "space_group": "P2_1/c", "property": "surface energy and band edges", "of": {"face": "(1 0 -1)", "termination": "half a plane of O, with half a plane of O at 0.26 Å, O at 0.42 Å, S3O2 at 1.50 Å, CaO4 at 1.80 Å, 2 O at 2.26 Å, CaO4 at 2.73 Å, S3O2 at 3.02 Å, O at 4.10 Å and 2 O at 4.24 Å beneath it as cut"}, "method": {"name": "r²SCAN on a slab, with HSE06 for the band edges that are marked so", "program": "dft", "known_error": "In our tests on ten faces, ionisation energies were on average 0.4 eV off in HSE06 and 0.8 in r²SCAN, and up to 1.1 and 1.7 too low (MgO), and seven faces' affinities 0.3 and 0.4 eV off on average, and up to 0.9 and 1.2; the surface energy is untested."}, "notes": ["The band edges are the crystal's own, and leave out the face's states in the gap.", "The cut isn't flat, but goes round some atoms.", "The cut breaks 6.6 Ca–O (2.38 to 2.45 Å) bonds per nm², for the two new faces together.", "The slab is bare and stoichiometric. A learned potential (PET-OMat) chose its cut and starting positions, from which r²SCAN relaxed it, with its middle held. A reconstruction may have been missed.", "The remaining notes are on the crystal's structure and ground state.", "The gap in r²SCAN is typically 20 to 30% too narrow, by our tests."], "structure": {"cell": {"a": 8.425, "b": 9.075, "c": 12.935, "beta": 128.83}, "sites": [["Ca", "4e", 0.2259, 0.2253, 0.0228], ["S", "4e", 0.0556, 0.0763, 0.2128], ["S", "4e", 0.2961, 0.612, 0.1388], ["S", "4e", 0.3533, 0.6645, 0.502], ["O", "4e", 0.0078, 0.5759, 0.6728], ["O", "4e", 0.0918, 0.6552, 0.0795], ["O", "4e", 0.1182, 0.1609, 0.1497], ["O", "4e", 0.1646, 0.1045, 0.3511], ["O", "4e", 0.1784, 0.6497, 0.3488], ["O", "4e", 0.3196, 0.5644, 0.5716], ["O", "4e", 0.328, 0.0423, 0.6338], ["O", "4e", 0.3299, 0.6721, 0.0273], ["O", "4e", 0.4526, 0.6863, 0.26], ["O", "4e", 0.4608, 0.1578, 0.9793]], "relaxed_in": "r²SCAN", "starting_structure": "a calculated one from the Materials Project", "slab": {"atoms": 168, "thickness_A": 25.3, "surface_cell": {"a": 9.07, "b": 10.08, "gamma": 90.0}}}, "values": {"surface_energy_J_per_m2": 0.27, "ionisation_energy_eV": 8.7, "electron_affinity_eV": 2.73, "ionisation_energy_hse06_eV": 9.62, "electron_affinity_hse06_eV": 2.33, "gap_at_face_eV": 5.58, "filled_surface_states_above_valence_top_eV": 0.39, "tensile_surface_stress_averaged_over_directions_N_per_m": 0.6, "outer_atoms_move_out_from_slab_middle_A": {"O": -0.02}}, "ground_state": {"method": "r²SCAN", "program": "dft", "energy_above_hull_meV_per_atom": 0, "magnetic_order": "none"}, "run_times": {"this_property": ["The learned potential PET-OMat, first guess at the structure, which DFT may not use (56 atoms): 17 s on 4 vCPUs (AMD EPYC).", "The learned potential PET-OMat, screening and relaxations of candidate slabs, 4 runs: from 3.5 min (at most 128 atoms, 1 face) to 15 min (at most 128 atoms, 9 faces) on 16 vCPUs, summing to 31 min.", "r²SCAN relaxation in a fixed cell, 6 runs (4 k-points, cell with vacuum): from 2.2 min (112 atoms, 13 steps) to 4.7 min (168 atoms, 9 steps) on 16 vCPUs, summing to 18 min.", "r²SCAN single point, 3 runs: from 27 s (56 atoms, 18 k-points) to 3.3 min (112 atoms, 9 k-points, cell with vacuum) on 4 vCPUs (Intel Xeon 6975P-C), summing to 4.2 min.", "r²SCAN single point, 9 runs: from 11 s (56 atoms, 3×3×3 k-mesh) to 2.0 min (168 atoms, 9 k-points, cell with vacuum) on 16 vCPUs, summing to 6.7 min.", "r²SCAN single point with band energies, 4 runs: from 10 s (56 atoms, 12 k-points, bands at 1 k-point) to 6.0 min (168 atoms, 9 k-points, bands at 14 k-points, cell with vacuum) on 16 vCPUs, summing to 9.7 min.", "r²SCAN single point with band energies (56 atoms, 8 k-points, bands at 1 k-point): 31 s on 4 vCPUs (Intel Xeon).", "HSE06 single point with band energies (56 atoms, 8 k-points, bands at 1 k-point): 40 s on 32 vCPUs (Intel Xeon).", "HSE06 single point, 3 runs (112 atoms, 4 k-points, cell with vacuum): 1.8 to 7.2 min each on 16 vCPUs, summing to 13 min.", "Together these used 22 vCPU-hours.", "These runs were for 3 cuts of its faces together."]}}